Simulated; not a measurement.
{"formula": "K2TaSbO6", "space_group": "Fm-3m", "property": "spin–orbit splittings at the band edges", "method": {"name": "r²SCAN with spin–orbit coupling", "program": "dft", "known_error": "In our tests on 11 semiconductors with no atom heavier than tellurium, r²SCAN's split-off energies were typically 5% under the measured ones (in Carrier and Wei, arXiv:cond-mat/0403409), while its gaps are usually too narrow, and its spin splittings have had only one test against measurement (Sakano et al., arXiv:1205.3005)."}, "notes": ["The bands, and so the gap, were made self-consistent with spin–orbit coupling, with no atom moved.", "The crystal has an inversion, which with time reversal keeps every level twofold, so no band's spins are split.", "The remaining notes are on the crystal's structure and ground state.", "In a wide-gap oxide of Ti, V, Nb, Ta, Mo or W, the gap in r²SCAN is typically 0 to 15% below the measured edge of absorption, by our tests."], "values": {"r²SCAN_gap_without_the_coupling_eV": 3.36, "r²SCAN_gap_with_the_coupling_eV": 3.35, "valence_top_at": "Γ", "conduction_bottom_at": "X", "valence_split_off_energy_eV": 0.019, "valence_spin_splitting_meV": 0, "valence_spin_splitting_coefficient_α_eV_Å": 0, "conduction_spin_splitting_meV": 0, "conduction_spin_splitting_coefficient_α_eV_Å": 0}, "structure": {"cell": {"a": 7.947}, "sites": [["K", "8c", 0.25, 0.25, 0.25], ["Ta", "4a", 0, 0, 0], ["Sb", "4b", 0.5, 0.5, 0.5], ["O", "24e", 0.2499, 0, 0]], "relaxed_in": "r²SCAN", "starting_structure": "a calculated one from the Alexandria database"}, "ground_state": {"method": "r²SCAN", "program": "dft", "energy_above_hull_meV_per_atom": 13, "magnetic_order": "none"}, "notes_on_the_results": {"notes": ["Without the coupling, the valence edge at Γ is a threefold level. With it, the edge there is fourfold, counting spins, and a twofold level lies 19 meV lower, which is the split-off energy.", "Without the coupling, the conduction edge isn't a threefold level that lies clear of the other bands, so it gets no split-off energy."]}, "run_times": {"this_property": ["r²SCAN+SOC single point with band energies (10 atoms, 4×4×4 k-mesh, with a search for the band edges over many further k-points): 12 s on 16 vCPUs (Intel Xeon)."]}}